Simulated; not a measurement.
{"formula": "CaZrSi2O7", "space_group": "C2", "property": "lattice thermal conductivity", "of": {"temperature_K": 600}, "method": {"name": "the phonons' Boltzmann equation with three-phonon, four-phonon and isotope scattering, and wave-like tunnelling between branches, on forces from r²SCAN", "program": "The DFT code, phono3py 4.13 and FourPhonon 1.3, with our own scripts for the force constants", "known_error": "In our test of r²SCAN near 300 K on 7 crystals with such strongly damped phonons, it was typically a factor of 1.4 from the measured value, and mostly too low."}, "notes": ["The conductivity is a mean over directions, for the perfect lattice as it is at 0 K, whether or not that survives to this temperature.", "The force constants were fitted to the forces in 142 randomly displaced supercells, with Born charges found by perturbation theory with r²SCAN.", "The strongest bonds set the cubic forces' share, which says little of a loosely held atom.", "The carriers' medians are weighted by the heat that each mode carries, and that of the free path needn't be the product of the other two. These medians follow whichever modes still carry the heat, so more scattering can raise them.", "Branches are counted from the lowest at each wavevector.", "The phonons' mesh has 770 wavevectors, and a listed mode's share of the heat is that of all its equivalent wavevectors together. The modes nearest Γ also stand for the longer waves that the mesh misses, so their shares, and those of the lowest frequencies, depend on the mesh. The four-phonon rates are sampled at random, so the lifetime and share of a mode that is scattered mostly that way can be far off.", "Tunnelling between branches is in the conductivity, and is left out of the shares of the heat and of the medians.", "The grains' walls are taken to scatter every phonon. The values by axis within one grain have the bulk crystal's tunnelling.", "An element's sites are numbered in the order in which the structure lists them.", "Wavevectors q are in the reciprocal axes of the conventional cell.", "The remaining notes are on the crystal's structure and ground state.", "The gap in r²SCAN is typically 20 to 30% too narrow, by our tests."], "caution": "Some of these results are doubtful; see the notes after them.", "values": {"conductivity_W_per_m_K": 2.0, "conductivity_by_axis_W_per_m_K": {"a": 2.2, "b": 1.6, "c": 2.3}, "isotopically_pure_conductivity_W_per_m_K": 2.0, "conductivity_in_100_nm_grains_W_per_m_K": 1.9, "conductivity_by_axis_within_one_100_nm_grain_W_per_m_K": {"a": 2.1, "b": 1.5, "c": 2.1}, "frequency_below_which_heat_is_carried_in_100_nm_grains_cm-1": {"50%": 132, "90%": 510}, "percent_of_heat_by_the_lowest_three_branches_in_100_nm_grains": 48, "lattice_thermal_diffusivity_mm2_per_s": 0.7, "isochoric_heat_capacity_MJ_per_m3_K": 2.93, "heat_carriers": {"median_free_path_nm": 2.0, "median_speed_km_per_s": 3.2, "median_lifetime_ps": 0.66, "percent_of_heat_capacity_that_carries_half_the_heat": 2.2}, "frequency_below_which_heat_is_carried_cm-1": {"50%": 119, "90%": 490}, "percent_of_heat_by_frequency_cm-1": {"0 to 100": 45, "100 to 200": 20, "200 to 300": 12, "300 to 400": 8, "400 to 500": 5, "500 to 600": 4, "600 to 700": 1, "over 700": 4}, "percent_of_heat_by_branch": {"1": 22, "2": 17, "3": 14, "4": 6, "5": 3, "6": 1, "7 to 33": 37}, "modes_that_carry_the_most_heat": [{"branch": 3, "at": "q = (0, 0, 1/11)", "equivalent_wavevectors": 2, "frequency_cm-1": 51, "speed_km_per_s": 7.8, "lifetime_ps": 6.7, "percent_of_heat": 4.0}, {"branch": 1, "at": "q = (1/7, 0, −1/11)", "equivalent_wavevectors": 2, "frequency_cm-1": 32, "speed_km_per_s": 4.0, "lifetime_ps": 19, "percent_of_heat": 3.2}, {"branch": 1, "at": "q = (0, 1/5, 0)", "equivalent_wavevectors": 2, "frequency_cm-1": 25, "speed_km_per_s": 3.3, "lifetime_ps": 19, "percent_of_heat": 2.5}, {"branch": 1, "at": "q = (0, 1/5, 1/11)", "equivalent_wavevectors": 4, "frequency_cm-1": 35, "speed_km_per_s": 3.4, "lifetime_ps": 10, "percent_of_heat": 2.3}, {"branch": 1, "at": "q = (1/7, 1/5, 0)", "equivalent_wavevectors": 4, "frequency_cm-1": 37, "speed_km_per_s": 3.7, "lifetime_ps": 6.2, "percent_of_heat": 1.7}, {"branch": 2, "at": "q = (1/7, 0, 0)", "equivalent_wavevectors": 2, "frequency_cm-1": 37, "speed_km_per_s": 5.1, "lifetime_ps": 6.0, "percent_of_heat": 1.7}, {"branch": 2, "at": "q = (0, 1/5, 1/11)", "equivalent_wavevectors": 4, "frequency_cm-1": 42, "speed_km_per_s": 4.8, "lifetime_ps": 3.7, "percent_of_heat": 1.7}, {"branch": 2, "at": "q = (0, 0, 1/11)", "equivalent_wavevectors": 2, "frequency_cm-1": 33, "speed_km_per_s": 4.9, "lifetime_ps": 7.0, "percent_of_heat": 1.6}], "heat_capacity_weighted_anharmonic_linewidth_percent_of_frequency": 6.5, "cubic_forces_at_classical_thermal_displacements_percent_of_harmonic": 19, "four_phonon_percent_of_heat_carrying_phonons_scattering": 30, "tunnelling_percent_of_conductivity": 36}, "structure": {"cell": {"a": 6.855, "b": 8.675, "c": 4.69, "beta": 101.52}, "sites": [["Ca", "2a", 0, 0, 0], ["Zr", "2a", 0, 0.6084, 0], ["Si", "4c", 0.2132, 0.2858, 0.4186], ["O", "2b", 0, 0.2338, 0.5], ["O", "4c", 0.1247, 0.7929, 0.2802], ["O", "4c", 0.1909, 0.4469, 0.2366], ["O", "4c", 0.235, 0.6464, 0.7872]], "relaxed_in": "r²SCAN", "starting_structure": "a measured one from the Crystallography Open Database"}, "ground_state": {"method": "r²SCAN", "program": "dft", "energy_above_hull_meV_per_atom": 9, "magnetic_order": "none"}, "notes_on_the_results": {"notes": ["The conductivity would be 37% higher without four-phonon scattering, and unchanged in the relaxation-time approximation.", "Our own correction for the longest sound waves, which phono3py's mesh samples poorly, gives 7% of the conductivity.", "Tunnelling isn't calculated again for the mean values without four-phonon scattering, with one isotope of each element and in grains, but is held at 0.73 W/(m K).", "By the fitted force constants, the lowest optical mode at Γ is 83 cm⁻¹, moving the atoms mostly along c, with 77% of its kinetic energy on Ca; and the lowest mode of the waves that double the cell, at q = (1/2, 1/2, 0), is 70 cm⁻¹, with 36% of its kinetic energy on Zr, 36% on O (11% on O4 and 11% on O2), 14% on Si and 14% on Ca.", "At 600 K its phonons are strongly damped. Heat then also shifts their frequencies, which is left out, and can change the value by a third or more.", "A separate calculation of its harmonic spectrum, by frozen waves, found no imaginary mode at its own wavevectors."]}, "run_times": {"this_property": ["Drawing of randomly displaced supercells: 1 s on 4 vCPUs (Intel Xeon).", "r²SCAN single point, 54 runs: from 7 s to 12 s (both of those: 55 atoms, 2×2×2 k-mesh) on 16 vCPUs (AMD EPYC), summing to 8.3 min.", "r²SCAN single point, 92 runs: from 9 s (33 atoms, 2×2×2 k-mesh) to 37 s (55 atoms, 6 k-points) on 4 vCPUs, summing to 28 min.", "r²SCAN DFPT permittivity and Born charges with their ground state (11 atoms, 75 k-points, further k-points of its own for the field's response): 7 s on 16 vCPUs (AMD EPYC).", "phono3py and FourPhonon, phonon Boltzmann transport with three-phonon scattering and randomly sampled four-phonon processes, after a fit of force constants to given forces (11 atoms, 770 three-phonon q-points): 5.9 min on 16 vCPUs (AMD EPYC).", "Together these used 5.7 vCPU-hours."]}}